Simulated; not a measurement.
{"formula": "Ca2Mg3Ir2Ga", "space_group": "Cm", "property": "optical response and colour of a metal", "method": {"name": "r²SCAN", "program": "dft", "known_error": "In our tests on 21 metals, its reflectance near 633 nm missed the measured one by 4 percentage points in the median, but by 19 to 28 in copper, TiN and AuAl₂, and in an earlier test by 38 in VN."}, "notes": ["The spectrum is that of independent particles, without local fields or spin–orbit coupling. The free electrons' damping isn't calculated, but taken as 0.1 eV. The transitions between bands are smeared by 0.1 eV, and their lifetimes, which would smooth peaks and dips, are left out.", "A reflectance is a flat surface's at normal incidence, and the colour is that of its mirror reflection in daylight. They and ε are means over polarisations. The film is free-standing and has that mean ε, and the sunlight is AM1.5G. The sphere is far smaller than the wavelength, and a value for a range is a mean over photon energy.", "The lowest plasmon is taken as the first energy at which ε₁ rises through zero with an ε₂ under 2, or under 5 if that zero is sharp. The strongest peak of energy loss can lie far higher. Over 8 eV ε₁ often grazes zero, so the plasmon can be many eV wide, and another zero could have counted. Its energy hasn't been tested against measurement."], "values": {"unscreened_plasma_energy_of_free_electrons_eV": 3.54, "least_unscreened_plasma_energy_over_polarisations_eV": 2.78, "polarisation_of_plasmon_and_onset": "in the direction in which the crystal conducts best", "lowest_plasmon_eV": 12.24, "interband_onset_eV": null, "reflectance_percent": {"450 nm": 54, "550 nm": 55, "633 nm": 57, "650 nm": 57}, "permittivity_at_633_nm": {"ε1": -5.6, "ε2": 17}, "interband_ε2": {"0.5 eV": 88, "0.75 eV": 51, "1 eV": 31, "1.25 eV": 23, "1.5 eV": 18, "2 eV": 16, "3 eV": 9.5, "5 eV": 4.2}, "plasmonic_quality_−ε1/ε2_at_633_nm": 0.33, "colour_CIELAB": {"L*": 79, "a*": 2, "b*": 1, "C*": 2}, "sunlight_absorbed_by_an_opaque_piece_percent": 39, "daylight_through_a_10_nm_film_percent": 30, "width_of_hyperbolic_range_eV": 0.0, "absorption_of_a_small_sphere_in_water_um2_per_um3": {"400 to 700 nm": 20, "700 to 1350 nm": 6.6}, "mean_interband_ε2_from_800_to_2500_nm": 38}, "structure": {"cell": {"a": 10.432, "b": 4.215, "c": 7.767, "beta": 91.33}, "sites": [["Ca", "2a", 0, 0, 0], ["Ca", "2a", 0.1171, 0, 0.5228], ["Mg", "2a", 0.3931, 0, 0.3147], ["Mg", "2a", 0.4019, 0, 0.6952], ["Mg", "2a", 0.7182, 0, 0.1935], ["Ir", "2a", 0.2804, 0, 0.989], ["Ir", "2a", 0.8242, 0, 0.5167], ["Ga", "2a", 0.7257, 0, 0.8165]], "relaxed_in": "r²SCAN", "starting_structure": "a calculated one from the Open Quantum Materials Database"}, "ground_state": {"method": "r²SCAN", "program": "dft", "energy_above_hull_meV_per_atom": 37, "magnetic_order": "none"}, "notes_on_the_results": {"notes": ["The free electrons' plasma energy is 3.54 eV (4.1 along b, 3.7 at 7° from c and 2.8 nearly perpendicular to the bc plane). The plasmon is given for light polarised in the direction in which the crystal conducts best. That polarisation's ε₁ first rises through zero at 7.03 eV, but with an ε₂ of 3.0 that is too damped to count as a plasmon. With such a loss a zero counts only if its width is under a fifth of its energy, and this one's width is 2.68 eV. The lowest zero that is sharp, or has little loss, is the plasmon at 12.24 eV.", "For light polarised in the direction in which the crystal conducts best, the ε₂ of the transitions between bands is already over 1 at 0.3 eV, the lowest energy that is looked at, so no onset is given. A clear window, in which it stays under 1 just above the plasmon, is looked for only where the plasmon lies under 5 eV.", "At 633 nm, by axis, ε is −9.0 + 16i along c, −7.7 + 24i along b and −0.23 + 11i along a. Depending on the polarisation, the reflectance runs from 44 to 63%, a contrast of 19 points.", "The absorption of a small sphere of it in water has no strong, clear peak between 0.5 and 5 eV, but rises to 101 μm² per μm³ by 5 eV. The sphere's plasmon needs ε₁ near −3.5 and a small ε₂.", "From 2.03 eV to 3.22 eV, ε₁ is negative for one polarisation and positive for another, and that is the widest of several such stretches. But to count as hyperbolic it has to be larger in size than ε₂ in both, and no such range is 0.05 eV wide. Within that stretch it comes nearest at 2.56 eV, where ε is −7.0 + 13i perpendicular to the ab plane and 2.0 + 9.7i along a."]}, "run_times": {"this_property": ["r²SCAN single point with independent-particle optics (8 atoms, 360 k-points, 120 bands, k·p interpolation between the k-points): 3.0 min on 4 vCPUs (AMD EPYC)."]}}